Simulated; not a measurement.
{"formula": "Ba4Mg3In", "space_group": "P4/mmm", "property": "electric field gradients and quadrupole couplings", "method": {"name": "r²SCAN", "program": "dft", "known_error": "In our tests on 74 crystals, 83 quadrupole couplings of various elements lay typically 10% from the measured ones, and within 25% four times in five, though small ones can be far off."}, "notes": ["The gradients are for atoms at rest. Vzz is the tensor's principal value of largest size. A coupling is the size of eQVzz/h, for the isotope's tabulated quadrupole moment Q (Stone, IAEA, INDC(NDS)-0833, 2021). A site's number counts its element's sites in the structure's order.", "Spin–orbit coupling is left out, which can move the gradients at and beside In. In our tests it moved some heavy elements' by next to nothing, and Bi's in Bi₂Se₃ by over half."], "caution": "Some of these results are doubtful; see the notes after them.", "values": {"sites": {"Ba1": {"Vzz_1e21_V_per_m2": -1.99, "asymmetry": 0.0, "isotope": "137Ba", "quadrupole_coupling_size_MHz": 11.3, "highest_NQR_line_MHz": 5.67}, "Ba2": {"Vzz_1e21_V_per_m2": 1.62, "asymmetry": 0.0, "isotope": "137Ba", "quadrupole_coupling_size_MHz": 9.26, "highest_NQR_line_MHz": 4.63}, "Mg1": {"Vzz_1e21_V_per_m2": -0.07, "asymmetry": 0.0, "isotope": "25Mg", "quadrupole_coupling_size_MHz": 0.339, "highest_NQR_line_MHz": 0.102}, "Mg2": {"Vzz_1e21_V_per_m2": 0.24, "asymmetry": 0.0, "isotope": "25Mg", "quadrupole_coupling_size_MHz": 1.13, "highest_NQR_line_MHz": 0.339}, "In": {"Vzz_1e21_V_per_m2": -5.24, "asymmetry": 0.0, "Vzz_axis": "along c", "isotope": "115In", "quadrupole_coupling_size_MHz": 97.8, "highest_NQR_line_MHz": 16.3}}}, "structure": {"cell": {"a": 4.325, "c": 17.544}, "sites": [["Ba", "2g", 0, 0, 0.1278], ["Ba", "2g", 0, 0, 0.3833], ["Mg", "1c", 0.5, 0.5, 0], ["Mg", "2h", 0.5, 0.5, 0.2531], ["In", "1d", 0.5, 0.5, 0.5]], "relaxed_in": "r²SCAN", "starting_structure": "a calculated one from the Alexandria database"}, "ground_state": {"method": "r²SCAN", "program": "dft", "energy_above_hull_meV_per_atom": 55, "magnetic_order": "none"}, "notes_on_the_results": {"notes": ["By Löwdin's projections, In's p orbital along the axis of Vzz holds 0.84 electrons, and the two across it 0.64 each on average. These counts move charge from anions to cations, so they compare only between sites with like neighbours, and to about 0.03 electron. In our tests such counts followed large changes of a gradient, but not always those of about 10%.", "At Ba1, Ba2, Mg1 and Mg2, a coarser mesh of k-points may change the gradient by up to a quarter, or by 0.04 × 10²¹ V/m² where it is small."]}, "run_times": {"this_property": ["r²SCAN single point with electric field gradients (8 atoms, 1,176 k-points): 12 s on 16 vCPUs (AMD EPYC).", "r²SCAN single point with electric field gradients (8 atoms, 576 k-points): 13 s on 4 vCPUs (AMD EPYC).", "r²SCAN single point (8 atoms, 256 k-points): 14 s on 4 vCPUs (AMD EPYC).", "Together these used 5.0 vCPU-minutes."]}}